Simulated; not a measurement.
{"formula": "Cu2GeF8", "space_group": "C2/m", "property": "relaxed structure and formation energy", "method": {"name": "r²SCAN+rVV10", "program": "dft", "known_error": "On layered crystals in our tests, it missed measured formation enthalpies by 0.08 eV per atom and volumes by 1.9% on average; but in 131 F-rich crystals, r²SCAN+rVV10, mostly without a U, made every volume smaller than the measured one, by 6% on average. Its competing phases and elements may have used any of our builds. Put on one zero, their energies agreed within 0.13 meV per atom in nine of ten, but about one magnetic run in fifty ended in another state."}, "notes": ["A learned potential took the relaxation's first steps, and DFT finished it. No distortion of lower symmetry was looked for, except any that an order of spins or orbitals brings, so the crystal may be unstable against one.", "The hull is built from a list of measured and predicted phases of these elements, in the same method. Most of those were relaxed by a learned potential and then loosely by DFT, which in a few left the potential's cell as it was.", "In our tests the cohesive energies of 22 transition metals missed by 0.4 eV per atom on average, and a compound carries its elements' errors in proportion.", "A label such as F1 counts that element's sites, in the structure's order.", "The formation energy is relative to fcc Cu, diamond Ge and F₂ molecules.", "Our list of phases has no other structure of this formula, so none was compared.", "Its gap is called direct or indirect in the zone of the magnetic cell, which is twice as large as the crystal's primitive cell and folds its bands.", "Without a U, the gap in r²SCAN+rVV10 of a compound with moments on an open d shell can be several times too narrow.", "r²SCAN+rVV10 can choose the wrong magnetic order, or give one to a crystal that really has none."], "values": {"formation_energy_eV_per_atom": -2.151, "energy_above_hull_meV_per_atom": 84, "cohesive_energy_eV_per_atom": 3.92, "band_gap_eV": 1.81, "gap_is_direct": false, "least_direct_gap_eV": 1.83, "density_g_per_cm3": 4.56, "volume_Å3_per_atom": 11.65, "magnetic_order": "antiferromagnetic", "kind_of_order_is_decided_in_this_method": true, "net_moment_μB_per_formula_unit": 0.0, "dimensions_of_bonding": 2, "is_polar": false, "nearest_neighbours_Å": {"Ge–F": 1.8, "Cu–F": 1.85}, "neighbours": {"Cu": "7 F (3 at 1.85 to 1.91, 2 at 2.16 and 2 at 2.60 Å)", "Ge": "6 F (4 at 1.80 and 2 at 1.82 Å) [GeF₆ octahedron, angles 86 to 94°]", "F1": "1 Ge at 1.82 Å and 1 Cu at 1.91 Å (Ge–F–Cu 175°)", "F2": "2 Cu at 1.85 and 1.90 Å (99° apart)", "F3": "1 Ge at 1.80 Å and 2 Cu at 2.16 and 2.60 Å"}, "shortest_distances_of_other_pairs_Å": {"Cu–Cu": 2.86, "Cu–Ge": 3.09}, "lowest_mixture_of_other_formulas": [{"formula": "CuGeF6", "space_group": "P-1", "share_of_atoms": 0.727, "formation_energy_eV_per_atom": -2.377, "structure_is_by_analogy": true}, {"formula": "CuF2", "space_group": "P2_1/c", "share_of_atoms": 0.273, "formation_energy_eV_per_atom": -1.855, "structure_is_from": "the Materials Project"}], "energy_above_that_mixture_meV_per_atom": 84}, "structure": {"cell": {"a": 7.805, "b": 7.155, "c": 4.712, "beta": 103.18}, "sites": [["Cu", "4i", 0.3207, 0, 0.5244], ["Ge", "2a", 0, 0, 0], ["F", "4i", 0.1646, 0, 0.783], ["F", "4i", 0.4468, 0, 0.2369], ["F", "8j", 0.1261, 0.1707, 0.2403]], "relaxed_in": "r²SCAN+rVV10", "before_relaxation": {"source": "a calculated one from the Alexandria database", "space_group": "C2/m", "cell": {"a": 7.837, "b": 7.693, "c": 4.881, "beta": 101.86}, "sites": [["Cu", "4i", 0.316, 0, 0.5119], ["Ge", "2a", 0, 0, 0], ["F", "4i", 0.1712, 0, 0.787], ["F", "4i", 0.4579, 0, 0.2447], ["F", "8j", 0.1241, 0.1609, 0.2341]]}}, "notes_on_the_results": {"notes": ["Through its 7 F, Cu shares edges with 3 Cu and 1 Ge, and corners with 3 Ge. Through its 6 F, Ge shares edges with 2 Cu, and corners with 6 Cu.", "The strongest bonds, judged by their lengths, form layers, and the shortest contact between those is Cu–F at 2.60 Å."]}, "run_times": {"relaxation_and_ground_state": ["The learned potential PET-MAD, first guess at the structure, which DFT may not use (11 atoms): 11 s on 4 vCPUs (Intel Xeon).", "r²SCAN+rVV10 single point, 8 runs (11 atoms): from 7 s (75 k-points, light settings) to 13 s (75 k-points, spin-polarised, light settings) on 4 vCPUs (AMD EPYC), summing to 80 s.", "r²SCAN+rVV10 single point, 16 runs (spin-polarised, light settings): from 6 s (22 atoms, 45 k-points) to 9 s (22 atoms, 98 k-points) on 16 vCPUs (AMD EPYC), summing to 2.0 min.", "r²SCAN+rVV10 relaxation, 6 runs (spin-polarised): from 10 s (22 atoms, 45 k-points, 2 steps) to 22 s (22 atoms, 162 k-points, 4 steps) on 16 vCPUs (AMD EPYC), summing to 92 s.", "r²SCAN+rVV10 single point with band energies, 2 runs (22 atoms, 162 k-points, spin-polarised): 24 s (bands at 58 k-points) and 27 s (bands at 106 k-points) on 16 vCPUs (AMD EPYC).", "Together these used 77 vCPU-minutes."]}}